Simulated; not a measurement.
{"formula": "Zr2GaN", "space_group": "P6_3/mmc", "property": "electric field gradients and quadrupole couplings", "method": {"name": "r²SCAN", "program": "dft", "known_error": "In our tests on 74 crystals, 83 quadrupole couplings of various elements lay typically 10% from the measured ones, and within 25% four times in five, though small ones can be far off."}, "notes": ["The gradients are for atoms at rest. Vzz is the tensor's principal value of largest size. A coupling is the size of eQVzz/h, for the isotope's tabulated quadrupole moment Q (Stone, IAEA, INDC(NDS)-0833, 2021)."], "caution": "Some of these results are doubtful; see the notes after them.", "values": {"sites": {"Zr": {"Vzz_1e21_V_per_m2": 1.97, "asymmetry": 0.0, "isotope": "91Zr", "quadrupole_coupling_size_MHz": 8.4, "highest_NQR_line_MHz": 2.52}, "Ga": {"Vzz_1e21_V_per_m2": -16.0, "asymmetry": 0.0, "Vzz_axis": "along c", "isotope": "69Ga", "quadrupole_coupling_size_MHz": 66.2, "highest_NQR_line_MHz": 33.1}, "N": {"Vzz_1e21_V_per_m2": -0.16, "asymmetry": 0.0, "isotope": "14N", "quadrupole_coupling_size_MHz": 0.077, "highest_NQR_line_MHz": 0.058}}}, "structure": {"cell": {"a": 3.263, "c": 13.978}, "sites": [["Zr", "4f", "1/3", "2/3", 0.5906], ["Ga", "2c", "1/3", "2/3", 0.25], ["N", "2a", 0, 0, 0]], "relaxed_in": "r²SCAN", "starting_structure": "a calculated one, made by putting other elements into a structure from the Materials Project or the Crystallography Open Database and relaxing it with the learned potential PET-OMat"}, "ground_state": {"method": "r²SCAN", "program": "dft", "energy_above_hull_meV_per_atom": 69, "magnetic_order": "none"}, "notes_on_the_results": {"notes": ["By Löwdin's projections, Ga's p orbital along the axis of Vzz holds 1.06 electrons, and the two across it 0.64 each on average. These counts move charge from anions to cations, so they compare only between sites with like neighbours, and to about 0.03 electron. In our tests such counts followed large changes of a gradient, but not always those of about 10%.", "At Zr and N, a coarser mesh of k-points may change the gradient by up to a quarter, or by 0.04 × 10²¹ V/m² where it is small."]}, "run_times": {"this_property": ["r²SCAN single point with electric field gradients (8 atoms, 3,750 k-points): 11 s on 16 vCPUs (AMD EPYC).", "r²SCAN single point with electric field gradients (8 atoms, 1,815 k-points): 20 s on 4 vCPUs (AMD EPYC).", "r²SCAN single point (8 atoms, 900 k-points): 17 s on 4 vCPUs (AMD EPYC).", "Together these used 5.4 vCPU-minutes."]}}